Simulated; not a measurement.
{"formula": "BaNiNpS3", "space_group": "Cmcm", "property": "effective masses", "method": {"name": "r²SCAN without spin–orbit coupling or phonons, as the bare bands' conductivity masses, averaged over each edge's carriers at 300 K", "program": "The DFT code and BoltzTraP2 26.3.1"}, "notes": ["A carrier's mass is the harmonic mean over directions.", "The distance to the next band is the least at one k-point, among the states within 0.1 eV of the edge.", "A density-of-states mass is that of one band with both spins which would hold as many carriers.", "The moments are held in their order, which a real crystal may have lost at 300 K. Another order, even of nearly the same energy, can halve or double a heavy mass.", "In reality an actinide's 5f bands are much changed by spin–orbit coupling and by correlation, which are left out, so the figures for any edge that is made of them are only a rough guide.", "Coordinates of k are in the reciprocal axes of the conventional cell.", "The remaining notes are on the crystal's structure and ground state.", "A partly filled 5f shell has several states in r²SCAN, and a calculation can end in one that is up to 0.1 eV per atom above the lowest, with another gap and another ranking of the magnetic orders.", "The ground state's moments on neptunium are the spins alone, without the orbital moments that spin–orbit coupling brings. The real moments on neptunium, and their order, may be quite different, or they may vanish.", "r²SCAN puts the filled 5f levels of neptunium too high and the empty ones too low, so the real gap may be much wider than r²SCAN's.", "The ground state's two gaps alone don't show whether spin–orbit coupling has inverted the bands.", "r²SCAN can choose the wrong magnetic order, or give one to a crystal that really has none."], "caution": "Some of these results are doubtful; see the notes after them.", "structure": {"cell": {"a": 3.983, "b": 13.446, "c": 10.197}, "sites": [["Ba", "4c", 0, 0.2603, 0.25], ["Ni", "4c", 0, 0.5305, 0.25], ["Np", "4a", 0, 0, 0], ["S", "4c", 0, 0.9402, 0.25], ["S", "8f", 0, 0.3691, 0.5701]], "relaxed_in": "r²SCAN", "starting_structure": "a calculated one from the Alexandria database"}, "values": {"electron_mass_mₑ": 0.66, "electron_masses_by_direction_mₑ": {"along a": 0.33, "along c": 0.92, "along b": 2.2}, "electron_density_of_states_mass_mₑ": 0.45, "effective_density_of_conduction_states_at_300_K_per_cm3": 7.7e+18, "conduction_bottom_at": "zone-boundary point k = (0, 1, 0)", "distance_to_the_next_conduction_band_of_its_spin_eV": 0.47, "distance_to_the_conduction_bottom_of_the_other_spin_eV": 0.73, "hole_mass_mₑ": 3.4, "hole_masses_by_direction_mₑ": {"along a": 1.7, "along b": 6.0, "along c": 7.7}, "hole_density_of_states_mass_mₑ": 3.1, "effective_density_of_valence_states_at_300_K_per_cm3": 1.4e+20, "valence_top_at": "zone-boundary point k = (0, 1, 0)", "distance_to_the_next_valence_band_of_its_spin_eV": 0.0, "distance_to_the_valence_top_of_the_other_spin_eV": 0.23}, "ground_state": {"method": "r²SCAN", "program": "dft", "energy_above_hull_meV_per_atom": 0, "magnetic_order": "ferrimagnetic", "kind_of_order_is_decided_in_this_method": false}, "notes_on_the_results": {"notes": ["HSE06 leaves no gap, so the real crystal may be a semimetal without these band edges.", "The remaining notes are on the crystal's structure and ground state.", "The magnetic order is undecided, since the lowest states are too close to rank with confidence.", "The gap depends on the order: in r²SCAN and on the same k-points, another state, with opposed spins and no net moment, has a gap that is 0.12 eV wider."], "on_the_method": {"known_error": "We have no test on magnets or on bands as narrow as its holes', whose masses depend strongly on the functional, and whose real carriers often hop as small polarons."}}, "run_times": {"this_property": ["r²SCAN single point with band energies, 6 runs (12 atoms, 180 k-points, spin-polarised): from 46 s (bands at 85 k-points) to 2.5 min (bands at 48 k-points) on 16 vCPUs, summing to 9.6 min.", "BoltzTraP2, band interpolation and Boltzmann transport (12 atoms, 14 bands, 581 irreducible k-points): 17 s on 4 vCPUs (AMD EPYC).", "Together these used 2.6 vCPU-hours."]}}